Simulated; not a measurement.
{"formula": "Ag2AlSbTe4", "space_group": "I-4", "property": "effective masses", "method": {"name": "r²SCAN+rVV10 without spin–orbit coupling or phonons, as the bare bands' conductivity masses, averaged over each edge's carriers at 300 K", "program": "The DFT code and BoltzTraP2 26.3.1", "known_error": "In our tests against HSE06 with spin–orbit coupling, r²SCAN's mean masses were 8% off for the electrons of 12 semiconductors and 13% off for the holes of nine, which were mostly too light."}, "notes": ["A carrier's mass is the harmonic mean over directions.", "The distance to the next band is the least at one k-point, among the states within 0.1 eV of the edge.", "Spin–orbit coupling on its heavy atoms can change the masses markedly.", "Coordinates of k are in the reciprocal axes of the conventional cell.", "The remaining notes are on the crystal's structure and ground state.", "r²SCAN+rVV10 puts Cu's and Ag's filled d levels too high, so such a compound's gap is typically 0.6 to 1.1 eV too narrow, and can close.", "With spin–orbit coupling a gap in r²SCAN+rVV10 is usually too narrow, so it needn't be nearer the real one than the gap without."], "structure": {"cell": {"a": 6.465, "c": 12.782}, "sites": [["Ag", "2a", 0, 0, 0], ["Ag", "2c", 0, 0.5, 0.25], ["Al", "2b", 0, 0, 0.5], ["Sb", "2d", 0, 0.5, 0.75], ["Te", "8g", 0.2242, 0.2533, 0.3861]], "relaxed_in": "r²SCAN+rVV10", "starting_structure": "a calculated one from the Alexandria database"}, "values": {"electron_mass_mₑ": 0.94, "electron_masses_by_direction_mₑ": {"in the ab plane": 0.87, "along c": 1.1}, "electron_density_of_states_mass_mₑ": 2.0, "effective_density_of_conduction_states_at_300_K_per_cm3": 6.9e+19, "conduction_bottom_at": "near k = (0, 0, 0.44)", "distance_to_the_next_conduction_band_eV": 0.0, "hole_mass_mₑ": 0.52, "hole_masses_by_direction_mₑ": {"in the ab plane": 0.51, "along c": 0.54}, "hole_density_of_states_mass_mₑ": 1.3, "effective_density_of_valence_states_at_300_K_per_cm3": 3.6e+19, "valence_top_at": "near k = (0.09, 0.32, 0)", "distance_to_the_next_valence_band_eV": 0.79}, "ground_state": {"method": "r²SCAN+rVV10", "program": "dft", "energy_above_hull_meV_per_atom": 121, "magnetic_order": "none"}, "run_times": {"this_property": ["r²SCAN+rVV10 single point with band energies, 2 runs (8 atoms, 5×5×5 k-mesh): 12 s (bands at 1 k-point) and 20 s (bands at 34 k-points) on 4 vCPUs (AMD EPYC).", "r²SCAN+rVV10 single point with band energies, 5 runs (8 atoms, 5×5×5 k-mesh): from 15 s (bands at 249 k-points) to 23 s (bands at 320 k-points) on 16 vCPUs (AMD EPYC), summing to 93 s.", "BoltzTraP2, band interpolation and Boltzmann transport (8 atoms, 4 bands, 728 irreducible k-points): 17 s on 4 vCPUs (AMD EPYC).", "Together these used 28 vCPU-minutes."]}}